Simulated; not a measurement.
{"film": "amorphous InGaZnO₄", "defect": "one added H", "method": "Plane-wave PAW DFT in VASP 6.6.1, with the potentials In_d, Ga_d_GW, Zn, O and H, at 450 eV, in a periodic amorphous cell of about 72 metal atoms, made self-consistent at the one k-point (¼, ¼, ¼). Each run begins with a rough one in PBEsol, which in a charged cell gives a BRMIX warning, as it starts from neutral atoms. Every run is a single point at a structure that r²SCAN relaxed in our DFT code, in a cell that a learned potential had quenched. A defect's structure is a minimum from a search about one site. It needn't be the lowest there, nor its charge the stable one. The cell has one defect for about 100 O, and a uniform background cancels any charge. Its O are matched to the perfect film's by the least movement, which also names any vacant site, and a distance from the defect is from the nearest of that site and its H. r²SCAN and LAK are meta-GGAs, and HSE06 is a screened hybrid. A hyperfine coupling, as ESR or ENDOR sees it, is between the cell's one unpaired electron and a nucleus, with the atoms at rest, scalar relativity and no spin–orbit coupling. It has an isotropic (Fermi contact) part and a dipolar one, and its principal values include both. The core's polarisation is included for O, and left out for the metals. The nuclear g-factors are 5.586 for ¹H, −0.758 for ¹⁷O, 1.231 for ¹¹⁵In, 1.344 for ⁶⁹Ga and 0.350 for ⁶⁷Zn, from PySCF's table. An atom's spin is that within its own sphere, so the atoms' spins add up to less than one, and H's small sphere holds only about 37% of a neutral H atom's. The spread is the share of the atoms over which the spin lies, by the participation ratio of their spins' sizes. The pattern's standard deviation is that in field of all the ESR lines together, resolved splittings included, from the couplings of all the cell's In, Ga and H, taken as those isotopes, over all directions, at a g of 2 and in a much greater field. It isn't one line's width, and where one nucleus gives most of it, ESR may see separate lines. In, Ga and Zn count as bonded to O within 2.65, 2.35 and 2.5 Å, and to H within 2.45, 2.2 and 2.25, and H to O within 1.3.", "film's_making": "The film is modelled by 8 cubic, periodic and stoichiometric cells of 168 atoms, with no surface and no hydrogen of their own. A learned potential cooled each from a melt, at 10 K/ps from 1,900 to 700 K, at no pressure. r²SCAN relaxed the cells to zero pressure, though a cube keeps a shear stress of about 1 GPa, and aged them: it put a vacancy (neutral, and +2) or a proton at each O, or a hydride beside each metal atom, relaxed, undid that and relaxed again, and kept any form that was over 0.04 eV lower with no O–O or metal–metal bond. A wider search can still find lower ones. A sputtered or ALD film isn't made so, and its structure may differ.", "known_errors": "Such a form is almost never the stable one, and many sites have none. Of about 2,100, 99% lay over the mean of the two neighbouring charges in HSE06, and a neutral H atom by 1.7 to 3.2 eV. In eight small radicals in r²SCAN, each element's largest principal values were on average within 3% of those of PySCF with all electrons. In another, whose spin lies in a p orbital of O, r²SCAN's isotropic part there was 50% too large, and HSE06's 4%. At a Zn with spin in its d shell, the core's term that is left out can exceed the isotropic coupling. In six defects' cells in r²SCAN, four k-points moved the largest isotropic coupling by at most 3%, though in three the gap closed, so a larger cell, which wasn't tried, might not hold the electron so. LAK's and HSE06's values are at r²SCAN's structure, and would differ at their own. No second code has repeated a film.", "lab_check": "Against the largest principal values at ten nuclei, of interstitial Zn in ZnSe, H in CaF₂, muonium in MgO and the radicals ZnH, GaO and InO, HSE06's median miss was 5%, with eight within 30%, which passes our bars of 15% and three quarters. r²SCAN's was 5%, and LAK's 6%. But the only Ga and In among them, in GaO and InO, were 46 and 68% too small in HSE06, 30 and 44% in r²SCAN, and 10 and 12% in LAK. We found no measured coupling of a vacancy, or in a film.", "series": "Hyperfine couplings: added H atoms in amorphous InGaZnO₄", "cell": {"name": "cell 4, site 102", "atoms_with_no_defect": "In24 Ga24 Zn24 O96", "side_Å": 12.96, "film's_density_g/cm³": 5.84}, "charge": "0", "hydrogen_is": "H on metal", "atoms_within_4_Å_of_the_defect_or_described_below,_by_their_numbers_in_this_cell,_xyz_in_Å": "H 168: 0.00 0.00 0.00; Zn 60: 0.47 1.36 -1.04; O 81: -1.31 1.93 -0.65; O 143: 2.24 1.29 0.08; O 124: -0.82 -1.61 1.94; Zn 52: -2.59 0.44 -0.76; O 151: 1.95 -1.44 -1.29; O 103: 0.43 0.29 -2.77; Ga 37: 2.95 -0.47 -0.10; O 135: -0.69 1.06 2.83; O 102: -2.93 -0.69 0.78; Ga 30: -1.99 -0.21 2.57; Ga 24: -2.08 -2.37 0.83; Zn 51: 0.75 -2.97 -1.22; O 76: -1.18 -3.22 -0.52; O 104: -2.39 -0.80 -2.38; Ga 33: 1.99 -0.62 -3.01; Ga 43: -1.19 0.05 -3.51; O 106: 1.28 2.86 -2.16; Zn 65: 0.72 0.22 3.74; In 13: 2.50 2.40 1.93; Ga 36: -1.76 3.66 -0.13", "electrons": "one fewer than O²⁻, OH⁻, H⁻ and H₂ need, as with a neutral H atom or a hole on O", "spin's_spread": {"r²SCAN": 0.025, "LAK": 0.026, "HSE06": 0.022}, "atom_with_the_most_spin_in_its_sphere": {"r²SCAN": "H 168", "LAK": "H 168", "HSE06": "H 168"}, "nuclei,_which_are_any_H_and_the_atoms_with_the_most_spin_or_contact_density": [{"nucleus": "¹H of atom 168", "neighbours_(and_how_many_O_each_metal_has)": "Zn at 1.78 Å (4 O); nearest O at 2.42 and 2.59 Å", "spin_in_s,_p_and_d": {"r²SCAN": "0.291 0.001 0.000", "LAK": "0.290 0.001 0.000", "HSE06": "0.310 0.000 0.000"}, "isotropic_coupling_MHz": {"r²SCAN": 1113, "LAK": 1104, "HSE06": 1172}, "principal_values_MHz": {"r²SCAN": [1111, 1113, 1115], "LAK": [1102, 1104, 1106], "HSE06": [1170, 1173, 1174]}}, {"nucleus": "¹⁷O of atom 81", "neighbours_(and_how_many_O_each_metal_has)": "Ga at 1.86 Å (4 O), Zn at 1.91 Å (4 O), Zn at 1.97 Å (4 O)", "from_the_defect_Å": 2.43, "in_the_perfect_film": "Ga at 1.86 Å (4 O), Zn at 1.89 Å (4 O), Zn at 1.96 Å (4 O)", "moved_from_there_Å": 0.14, "spin_in_s,_p_and_d": {"r²SCAN": "0.007 0.097 0.000", "LAK": "0.007 0.103 0.000", "HSE06": "0.007 0.090 0.000"}, "isotropic_coupling_MHz": {"r²SCAN": -53.9, "LAK": -57.9, "HSE06": -52.3}, "principal_values_MHz": {"r²SCAN": [-34.9, -35.5, -91.3], "LAK": [-39.1, -39.7, -95.0], "HSE06": [-34.3, -35.0, -87.5]}}, {"nucleus": "⁶⁷Zn of atom 60", "neighbours": "O at 1.91, 2.03, 2.03 and 2.10 Å; H at 1.78 Å; nearest metal Zn at 2.93 Å", "from_the_defect_Å": 1.78, "in_the_perfect_film": "O at 1.89, 2.00, 2.02 and 2.06 Å; nearest metal Zn at 2.88 Å", "moved_from_there_Å": 0.1, "spin_in_s,_p_and_d": {"r²SCAN": "-0.007 0.011 0.068", "LAK": "-0.008 0.009 0.072", "HSE06": "-0.004 0.015 0.057"}, "isotropic_coupling_MHz": {"r²SCAN": -36.1, "LAK": -40.0, "HSE06": -25.1}, "principal_values_MHz": {"r²SCAN": [-15.5, -42.5, -50.4], "LAK": [-18.6, -46.5, -54.9], "HSE06": [-5.1, -31.7, -38.4]}}, {"nucleus": "¹⁷O of atom 143", "neighbours_(and_how_many_O_each_metal_has)": "Ga at 1.91 Å (4 O), Zn at 2.10 Å (4 O), In at 2.17 Å (4 O), Zn at 2.19 Å (4 O)", "from_the_defect_Å": 2.59, "in_the_perfect_film": "Ga at 1.91 Å (4 O), Zn at 2.06 Å (4 O), In at 2.18 Å (4 O), Zn at 2.25 Å (4 O)", "moved_from_there_Å": 0.06, "spin_in_s,_p_and_d": {"r²SCAN": "0.004 0.057 0.000", "LAK": "0.004 0.059 0.000", "HSE06": "0.004 0.052 0.000"}, "isotropic_coupling_MHz": {"r²SCAN": -30.2, "LAK": -32.6, "HSE06": -29.0}, "principal_values_MHz": {"r²SCAN": [-19.0, -19.2, -52.3], "LAK": [-21.7, -22.2, -53.9], "HSE06": [-18.6, -18.7, -49.8]}}, {"nucleus": "⁶⁹Ga of atom 36", "neighbours": "O at 1.83, 1.83, 1.86 and 1.89 Å; nearest metal Zn at 2.92 Å", "from_the_defect_Å": 4.07, "in_the_perfect_film": "O at 1.83, 1.84, 1.86 and 1.90 Å; nearest metal Zn at 2.94 Å", "moved_from_there_Å": 0.06, "spin_in_s,_p_and_d": {"r²SCAN": "0.000 0.003 0.003", "LAK": "0.000 0.003 0.003", "HSE06": "0.001 0.004 0.002"}, "isotropic_coupling_MHz": {"r²SCAN": 5.8, "LAK": 2.0, "HSE06": 8.3}, "principal_values_MHz": {"r²SCAN": [1.5, 2.6, 13.4], "LAK": [-1.4, -2.4, 9.7], "HSE06": [4.3, 5.0, 15.5]}}, {"nucleus": "⁶⁹Ga of atom 37", "neighbours": "O at 1.81, 1.84, 1.84 and 1.91 Å; nearest metal In at 2.93 Å", "from_the_defect_Å": 2.99, "in_the_perfect_film": "O at 1.81, 1.83, 1.85 and 1.91 Å; nearest metal In at 2.93 Å", "moved_from_there_Å": 0.01, "spin_in_s,_p_and_d": {"r²SCAN": "-0.001 -0.002 0.000", "LAK": "-0.001 -0.002 0.000", "HSE06": "-0.001 -0.002 0.000"}, "isotropic_coupling_MHz": {"r²SCAN": -17.0, "LAK": -19.0, "HSE06": -15.2}, "principal_values_MHz": {"r²SCAN": [-16.5, -17.0, -17.4], "LAK": [-18.4, -18.9, -19.5], "HSE06": [-14.8, -15.3, -15.6]}}, {"nucleus": "⁶⁷Zn of atom 52", "neighbours": "O at 1.94, 1.95, 1.97 and 2.05 Å; nearest metal Ga at 3.07 Å", "from_the_defect_Å": 2.74, "in_the_perfect_film": "O at 1.94, 1.95, 1.96 and 2.06 Å; nearest metal Ga at 3.07 Å", "moved_from_there_Å": 0.01, "spin_in_s,_p_and_d": {"r²SCAN": "-0.001 -0.002 0.001", "LAK": "-0.001 -0.002 0.001", "HSE06": "-0.001 -0.002 0.001"}, "isotropic_coupling_MHz": {"r²SCAN": -5.5, "LAK": -5.9, "HSE06": -5.1}, "principal_values_MHz": {"r²SCAN": [-5.0, -5.6, -5.7], "LAK": [-5.5, -6.0, -6.3], "HSE06": [-4.7, -5.3, -5.3]}}, {"nucleus": "¹¹⁵In of atom 13", "neighbours": "O at 2.01, 2.07, 2.09 and 2.17 Å; nearest metal Ga at 3.34 Å", "from_the_defect_Å": 3.97, "in_the_perfect_film": "O at 2.02, 2.07, 2.09 and 2.18 Å; nearest metal Ga at 3.34 Å", "moved_from_there_Å": 0.02, "spin_in_s,_p_and_d": {"r²SCAN": "0.000 0.000 0.000", "LAK": "-0.001 0.000 0.000", "HSE06": "0.000 0.000 0.000"}, "isotropic_coupling_MHz": {"r²SCAN": -10.1, "LAK": -13.5, "HSE06": -7.3}, "principal_values_MHz": {"r²SCAN": [-8.2, -10.8, -11.3], "LAK": [-11.8, -14.1, -14.5], "HSE06": [-5.5, -8.1, -8.4]}}], "ESR_pattern's_standard_deviation_mT": {"whole": {"r²SCAN": 19.9, "LAK": 19.8, "HSE06": 21.0}, "without_the_nucleus_that_adds_most": {"r²SCAN": 1.5, "LAK": 1.8, "HSE06": 1.2}}, "run_times": ["r²SCAN single point with spin, and hyperfine couplings, in VASP (169 atoms): 1,376 s on 16 vCPUs (Intel Xeon).", "LAK single point with spin, and hyperfine couplings, in VASP (169 atoms): 2,374 s on 16 vCPUs (Intel Xeon).", "HSE06 single point with spin, and hyperfine couplings, in VASP (169 atoms): 4,860 s on 32 vCPUs (Intel Xeon)."]}